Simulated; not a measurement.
{"formula": "RbCaRu2O8", "space_group": "P-3m1", "property": "electric field gradients and quadrupole couplings", "method": {"name": "r²SCAN", "program": "dft", "known_error": "In our tests on 74 crystals, none a known magnet or with a U, 83 quadrupole couplings lay typically 10% from the measured ones, but small ones can be far off, and in four salts with nearly degenerate d orbitals Fe's Mössbauer splittings were mostly 1.6 to 3 times too large."}, "notes": ["The gradients are for atoms at rest. Vzz is the tensor's principal value of largest size. A coupling is the size of eQVzz/h, for the isotope's tabulated quadrupole moment Q (Stone, IAEA, INDC(NDS)-0833, 2021). A site's number counts its element's sites in the structure's order.", "The gradients are those of the magnetic state, whose order, uneven filling of the orbitals or slight distortion can give a site a gradient or an asymmetry that the structure's symmetry forbids. Where it makes a site's atoms differ, the largest is given. An NQR line leaves out the hyperfine field of that order, which would split it.", "The remaining notes are on the crystal's structure and ground state.", "Without a U, r²SCAN can turn an insulating oxide or halide with moments into a metal.", "r²SCAN can give a metal moments that are too large, or that the real one lacks, and can choose the wrong order."], "caution": "Some of these results are doubtful; see the notes after them.", "structure": {"cell": {"a": 5.903, "c": 7.844}, "sites": [["Rb", "1a", 0, 0, 0], ["Ca", "1b", 0, 0, 0.5], ["Ru", "2d", "1/3", "2/3", 0.2354], ["O", "2d", "1/3", "2/3", 0.0157], ["O", "6i", 0.1721, 0.8279, 0.3097]], "relaxed_in": "r²SCAN", "starting_structure": "a calculated one from the Alexandria database"}, "values": {"sites": {"Rb": {"Vzz_1e21_V_per_m2": -5.02, "asymmetry": 0.0, "Vzz_axis": "along c", "isotope": "87Rb", "quadrupole_coupling_size_MHz": 16.2, "highest_NQR_line_MHz": 8.1}, "Ca": {"Vzz_1e21_V_per_m2": -1.39, "asymmetry": 0.0, "isotope": "43Ca", "quadrupole_coupling_size_MHz": 1.38, "highest_NQR_line_MHz": 0.295}, "Ru": {"Vzz_1e21_V_per_m2": 2.5, "asymmetry": 0.0, "isotope": "101Ru", "quadrupole_coupling_size_MHz": 27.8, "highest_NQR_line_MHz": 8.35}, "O1": {"Vzz_1e21_V_per_m2": 8.12, "asymmetry": 0.0, "isotope": "17O", "quadrupole_coupling_size_MHz": 5.03, "highest_NQR_line_MHz": 1.51}, "O2": {"Vzz_1e21_V_per_m2": 8.36, "asymmetry": 0.09, "isotope": "17O", "quadrupole_coupling_size_MHz": 5.18, "highest_NQR_line_MHz": 1.55}}}, "ground_state": {"method": "r²SCAN", "program": "dft", "energy_above_hull_meV_per_atom": 66, "magnetic_order": "ferromagnetic", "kind_of_order_is_decided_in_this_method": false}, "notes_on_the_results": {"notes": ["At Ca, Ru, O1 and O2, a coarser mesh of k-points may change the gradient by up to a quarter, or by 0.04 × 10²¹ V/m² where it is small.", "The remaining notes are on the crystal's structure and ground state.", "The magnetic order is undecided, since the lowest states are too close to rank with confidence.", "The ground state's Fermi level lies about 0.1 eV below a gap of about 0.7 eV, with 1 hole between them for every 12 atoms.", "The ground state leaves out spin–orbit coupling, which is strong on Ru, and can change or remove the moments, and with them the order and any gap."]}, "run_times": {"this_property": ["r²SCAN single point with electric field gradients, 2 runs (12 atoms, spin-polarised): 16 s (972 k-points) and 19 s (525 k-points) on 16 vCPUs."]}}